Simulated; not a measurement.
{"formula": "CrCl3·6H2O", "space_group": "C2/c", "property": "refractive index and optical absorption", "method": {"name": "r²SCAN+U+rVV10 by independent particles, moved to HSE06's gap, without excitons, local fields, phonons or spin–orbit coupling", "program": "dft", "known_error": "We have no test on magnets, and in our tests on 54 other crystals with direct gaps over 1.2 eV, it missed the refractive index measured below the gap by 3% on average."}, "notes": ["In a magnet one shift for all transitions is crude, and those within an ion's own shell, which colour many such crystals, are missing.", "The onsets share the error of HSE06's gap. In our tests on 44 magnetic insulators of 3d metals, HSE06 missed the measured gap, mostly an edge of absorption, by 0.7 eV on average, and was usually too wide.", "The remaining notes are on the crystal's structure and ground state.", "In our tests on oxides, the gap in r²SCAN with a U missed measured ones by 0.5 eV on average, and was about as often too wide as too narrow.", "r²SCAN+U+rVV10 can choose the wrong magnetic order, or give one to a crystal that really has none."], "caution": "The crystal's structure or ground state is in some doubt; see the notes after the results.", "values": {"refractive_index_at_long_wavelengths": 1.63, "electronic_permittivity": 2.65, "refractive_index_at_589_nm": 1.65, "refractive_index_at_589_nm_by_polarisation": {"at 18° from a": 1.6, "along b": 1.62, "at 23° from c": 1.72}, "birefringence_at_long_wavelengths": 0.104, "birefringence_at_589_nm": 0.116, "abbe_number": 42, "onset_of_direct_absorption_at_1_per_μm_eV": 5.15, "onset_above_band_gap_eV": 0.59, "onset_of_direct_absorption_at_10_per_μm_eV": 5.92, "direct_absorption_at_589_nm_per_μm": 0, "efficiency_of_an_ideal_solar_cell_0.5_μm_thick_by_direct_absorption_percent": 0.0}, "structure": {"cell": {"a": 12.068, "b": 6.496, "c": 11.562, "beta": 94.58}, "sites": [["Cr", "4c", 0.25, 0.25, 0], ["O", "8f", 0.1044, 0.1891, 0.0657], ["O", "8f", 0.0786, 0.2451, 0.5679], ["O", "8f", 0.1982, 0.4774, 0.4365], ["H", "8f", 0.0366, 0.2081, 0.0106], ["H", "8f", 0.0887, 0.2609, 0.1375], ["H", "8f", 0.0662, 0.31, 0.642], ["H", "8f", 0.1514, 0.4789, 0.3633], ["H", "8f", 0.1127, 0.1118, 0.5864], ["H", "8f", 0.1601, 0.3865, 0.4901], ["Cl", "4e", 0, 0.4439, 0.25], ["Cl", "8f", 0.1854, 0.0838, 0.8319]], "relaxed_in": "r²SCAN+U+rVV10 (U = 1 eV on Cr)", "starting_structure": "a calculated one from the Materials Cloud three-dimensional crystals database, as copied in the data set Massive Atomic Diversity"}, "ground_state": {"method": "r²SCAN+U+rVV10", "program": "dft", "energy_above_hull_meV_per_atom": 0, "magnetic_order": "ferromagnetic", "kind_of_order_is_decided_in_this_method": false}, "notes_on_the_results": {"notes": ["Every transition is moved up by 1.25 eV, which makes the least direct gap 4.57 eV, as in HSE06. That is also its band gap.", "The transition across r²SCAN+U+rVV10's least direct gap, at Γ, is forbidden or nearly so: its Kane energy 2|p|²/m is under 0.01 eV. The first transition at that point whose mean Kane energy is 1 eV or more lies 1.45 eV higher.", "Direct absorption that is under 1 per μm, but can still matter in a thick piece, begins at the least direct gap of 4.57 eV.", "Some polarisation reaches 1 per μm at 4.75 eV, and at 5.29 eV all of them do, a spread of 0.53 eV. The first polarisation lies along b and the last at 18° from a, 90° apart. In between, the strongest absorption falls back to 0.28 per μm, at 4.90 eV.", "Up to 12 eV, the mean ε₂, smoothed by 0.1 eV, has peaks of 3.1 at 6.2 eV, 2.0 at 7.5 eV and 1.3 at 8.9 eV.", "The remaining notes are on the crystal's structure and ground state.", "The magnetic order is undecided, since the lowest states are too close to rank with confidence.", "The gap depends on the order: in r²SCAN+U+rVV10 and on the same k-points, another state, with opposed spins and no net moment, has a gap that is 0.13 eV wider."]}, "run_times": {"this_property": ["HSE06 single point with band energies (44 atoms, 18 k-points, bands at 4 k-points, spin-polarised): 43 s on 16 vCPUs (AMD EPYC).", "r²SCAN+U+rVV10 single point with independent-particle optics (44 atoms, 96 k-points, 24-point k-mesh for the optics, 205 bands, k·p interpolation between the k-points, spin-polarised): 56 s on 16 vCPUs (AMD EPYC).", "r²SCAN+U+rVV10 single point with independent-particle optics (44 atoms, 96 k-points, 1 k-point for the optics, 73 empty bands, spin-polarised): 92 s on 16 vCPUs (AMD EPYC).", "Together these used 51 vCPU-minutes."]}}